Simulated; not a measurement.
{"material": "amorphous SiO₂/largely crystalline HfO₂ with an oxide layer of Dy, at 10.9×10¹⁴ cations/cm²", "family": "thinner and thicker dipole layers between amorphous silica and largely crystalline hafnia", "design": {"dopant": "Dy", "codopant": null, "share": 50, "cations": 12}, "added_cations_1e14_per_cm2": {"Dy": 10.88}, "method": "Learned potentials made this structure. NEP89 quenched the two films, and PET-MAD relaxed them, and then, with every mass set to 25 u, melted the middle of the stack at 5000 K, held it at 3200 K for 4.5 ps, cooled it to 1400 K in 9 ps and then to 100 K, and relaxed it. r²SCAN in our DFT code at 500 eV (PAW, Γ point, dipole correction) then relaxed it for up to 12 steps, towards 0.12 eV/Å. Atoms tagged 0 stayed where the potentials put them, and those tagged 2 moved as one body. The undoped stacks' and crystalline oxides' values were calculated beforehand in our DFT code, with the same PAW files. A threshold shift is the vacuum step of a blank, which is the same stack with a layer of HfO₂, less this stack's. The learned potential is poor for open 4f shells, so it melted Y in place of Dy, and only the DFT relaxation tells the two apart. There Dy is trivalent, with its 4f electrons held in the core, so their levels are left out of the gap. The blank's layer has as many cations as this one. What HSE06 adds to the blank is taken from a blank with eight. No cell was tested for whether bonds still join the silica to the hafnia.", "check_against_measurements": "At this dose the method failed its check. With La, Al and Y, mean shifts from the blank were 0.37 V off, where predicting no shift gives 0.29, though the three came out in the measured order. From the stack with no layer, which wasn't the check's zero, they were 0.20 V off. The measured values were interpolated or scaled from other doses, and the other elements and quantities are unchecked at this one. Measured with Dy alone, in other stacks: about −0.25 V from a 1 nm cap, of which an unknown share reached the interface (Van Elshocht et al., Journal of Vacuum Science and Technology B 27, 209, 2009).", "limits": "There is no silicon channel, gate metal or fixed charge, and the layer was put at the interface by hand. The potentials have no explicit long-range electrostatics. PET-MAD's energies favour large dipoles more than r²SCAN's do, so it probably exaggerates differences between layers. The slab's free faces can set its gap. The melt's height is fixed by an assumed volume for each oxide, which the added thickness mostly repeats.", "note": "This is one small glass. Its step scatters from glass to glass by 0.6 to 1.2 V, depending on the layer, so only the mean of many is a prediction. A state's shares are as our DFT code divides it among the atoms, and another division would give other shares.", "caution": "Some of these results are doubtful; see the notes after them.", "zero_of_the_shifts": "The blank only adds HfO₂ to HfO₂, which should shift nothing, yet its vacuum step lies 0.41 ± 0.05 V from that of the stack with no layer, for an unknown cause. So the zero of these shifts is unsure by about that much, and those from the blank were mostly more negative than the measured ones.", "threshold_shift_of_all_cells_V": {"mean": -0.648, "standard_error": 0.07, "cells": 127, "mean_from_the_stack_with_no_layer": -0.243}, "r2SCAN": {"vacuum_step_hafnia_less_silica_eV": -1.763, "slab_gap_eV": 3.233, "highest_filled_state_shares": {"O": 0.94, "Si": 0.01, "Hf": 0.01, "Dy": 0.04}, "lowest_empty_state_shares": {"O": 0.45, "Si": 0.0, "Hf": 0.54, "Dy": 0.0}, "threshold_shift_V": 0.666, "largest_force_left_eV_per_angstrom": 0.058, "dopants": {"Dy": {"effective_coordination_number": 5.35, "oxygen_bond_angstrom": 2.277, "share_of_its_oxygens_on_Si": 0.48, "share_of_its_oxygens_on_Hf": 0.5}}, "Si_O_Si_bridges": 40, "oxygens_on_one_Si": 16, "O_O_bonds": 0}, "structure_from_the_learned_potentials": {"cell_angstrom": [10.5, 10.5, 31.0], "elements": "O O Si O Si Si Si O O O O Si O O O O O O O Si O Si O Si O Si Si O O Si O Si O O O O O Si O O Si O Si Si O O Si O O O O Si Si O O O Si O Si O O O O O O O O Si O Si Si O O O O O Hf O O Hf Hf Hf O O Hf O O O O O Hf O O Hf Hf Hf Hf O O O O O Hf O Hf O O O Hf O O O O O O O Hf Hf Hf Hf Hf O Hf Hf O O O O O O Hf O O Hf O O O Hf O O Hf O O O O O Dy Dy Dy Dy Dy O Dy Dy O Dy O O O O O O Dy O Dy O O O Dy O O O O Dy", "tags": "101011100100100101101010100100100100001110111010000001001110011101100010112121111111211222211212121111211221211222221111112121111111211112211111111111111111111111111111111111", "positions_angstrom": [[3.379, 1.382, 10.124], [4.858, 1.587, 7.67], [5.114, 7.035, 9.534], [4.294, 5.002, 6.748], [10.236, 2.951, 11.794], [2.47, 1.544, 11.539], [5.794, 9.699, 14.197], [9.667, 4.363, 6.153], [8.791, 8.791, 8.296], [1.272, 2.656, 11.373], [9.619, 6.216, 7.816], [8.195, 3.984, 6.774], [4.815, 6.169, 10.873], [8.882, 0.385, 5.202], [7.023, 5.058, 6.417], [9.47, 3.867, 10.664], [2.601, 3.229, 5.937], [1.667, 0.183, 11.89], [7.258, 2.318, 10.47], [2.325, 1.642, 6.038], [1.696, 8.128, 12.389], [7.65, 1.052, 6.047], [1.92, 4.972, 13.539], [9.894, 7.629, 8.552], [7.268, 10.433, 14.484], [5.708, 5.776, 7.005], [1.197, 8.036, 6.277], [5.996, 8.231, 14.804], [0.794, 8.129, 7.874], [0.125, 5.529, 6.722], [5.884, 8.369, 10.146], [8.999, 10.402, 8.302], [2.305, 1.253, 7.641], [4.956, 3.535, 11.225], [0.942, 1.291, 5.295], [7.701, 0.554, 7.599], [5.988, 5.991, 8.593], [3.509, 1.893, 8.548], [7.48, 7.843, 12.278], [6.23, 5.068, 12.941], [5.696, 4.9, 11.409], [0.524, 9.231, 5.424], [6.557, 8.908, 11.534], [0.686, 4.188, 14.291], [10.076, 3.927, 13.081], [8.339, 3.732, 8.37], [0.863, 9.485, 12.614], [3.242, 3.494, 8.557], [4.696, 9.592, 7.114], [5.389, 7.23, 6.344], [7.774, 2.646, 5.994], [4.857, 0.524, 6.412], [4.173, 8.086, 7.021], [7.2, 4.942, 10.604], [3.883, 7.493, 8.515], [3.593, 0.827, 5.429], [7.985, 3.609, 9.944], [1.091, 2.786, 14.958], [6.204, 4.184, 14.34], [1.544, 5.079, 7.382], [6.196, 0.616, 5.514], [9.4, 1.589, 12.085], [3.502, 1.807, 12.752], [9.871, 7.273, 10.115], [0.556, 6.672, 5.656], [9.41, 0.463, 9.744], [0.154, 5.37, 15.272], [10.387, 0.167, 5.782], [2.803, 8.039, 6.16], [2.924, 4.26, 7.152], [9.002, 0.247, 11.272], [10.269, 0.291, 7.392], [5.055, 2.694, 22.511], [8.535, 0.99, 22.979], [6.114, 4.475, 23.975], [7.585, 2.685, 21.253], [1.839, 6.222, 24.952], [5.078, 6.223, 22.371], [4.792, 0.213, 14.96], [1.498, 6.191, 21.253], [6.54, 9.858, 19.525], [3.552, 0.97, 18.368], [8.065, 0.802, 19.324], [8.478, 8.016, 23.018], [9.524, 0.973, 24.729], [5.34, 4.077, 19.224], [2.602, 9.846, 23.066], [6.112, 0.975, 23.982], [8.31, 2.723, 25.076], [3.168, 7.973, 24.913], [7.002, 6.228, 23.356], [7.94, 8.205, 19.316], [6.623, 10.058, 17.376], [1.839, 9.719, 24.955], [4.075, 7.95, 23.011], [7.002, 2.724, 23.357], [1.565, 2.863, 21.095], [8.308, 6.217, 25.072], [7.896, 4.536, 19.266], [10.318, 4.539, 17.716], [0.754, 1.031, 21.68], [3.66, 9.528, 17.532], [9.526, 4.473, 24.717], [2.212, 2.282, 19.252], [6.816, 2.728, 19.208], [3.164, 0.971, 24.903], [0.087, 2.715, 24.013], [2.617, 10.124, 19.807], [7.002, 9.725, 23.36], [8.505, 4.432, 22.96], [2.624, 6.253, 23.118], [8.307, 9.719, 25.082], [0.086, 6.221, 24.016], [0.086, 9.719, 24.025], [6.111, 7.975, 23.984], [0.799, 4.468, 25.789], [4.041, 4.465, 22.98], [4.174, 0.981, 23.199], [6.457, 1.208, 16.133], [9.075, 4.492, 20.918], [3.045, 8.133, 19.028], [10.024, 9.7, 20.344], [9.524, 7.973, 24.725], [9.035, 7.914, 21.04], [3.166, 4.475, 24.901], [5.219, 8.272, 19.379], [5.349, 1.051, 19.485], [5.026, 9.744, 22.507], [0.505, 4.458, 21.742], [2.052, 6.334, 19.404], [1.284, 6.845, 13.87], [7.485, 9.753, 21.386], [0.798, 0.973, 25.798], [9.168, 1.04, 20.988], [2.019, 7.506, 15.523], [2.44, 1.2, 16.665], [2.973, 4.445, 21.276], [1.838, 2.72, 24.95], [0.798, 7.968, 25.797], [10.04, 2.733, 20.24], [1.439, 9.657, 21.348], [3.764, 6.744, 17.594], [9.962, 6.256, 20.355], [2.602, 2.551, 23.019], [7.603, 6.266, 21.395], [6.434, 6.224, 17.513], [8.91, 6.234, 11.636], [4.568, 4.658, 17.242], [0.735, 2.572, 17.336], [5.426, 8.088, 16.896], [8.719, 8.572, 14.375], [7.419, 10.31, 11.292], [1.66, 9.661, 16.213], [5.726, 1.728, 11.97], [5.456, 9.633, 12.561], [9.518, 9.254, 18.008], [0.504, 7.936, 21.858], [0.488, 9.532, 14.214], [4.809, 2.079, 16.938], [2.545, 4.073, 16.862], [7.405, 2.502, 17.291], [2.998, 7.962, 21.19], [8.526, 5.487, 16.842], [9.832, 6.992, 13.397], [1.45, 5.98, 17.204], [4.752, 4.334, 15.072], [9.003, 7.776, 16.37], [6.233, 2.534, 14.058], [3.376, 2.462, 15.044], [1.141, 8.39, 18.022], [7.437, 4.68, 15.211], [9.814, 9.544, 11.994], [10.41, 0.378, 17.022], [6.216, 6.136, 19.672]]}, "structure_after_r2SCAN": {"cell_angstrom": [10.5, 10.5, 31.0], "elements": "O O Si O Si Si Si O O O O Si O O O O O O O Si O Si O Si O Si Si O O Si O Si O O O O O Si O O Si O Si Si O O Si O O O O Si Si O O O Si O Si O O O O O O O O Si O Si Si O O O O O Hf O O Hf Hf Hf O O Hf O O O O O Hf O O Hf Hf Hf Hf O O O O O Hf O Hf O O O Hf O O O O O O O Hf Hf Hf Hf Hf O Hf Hf O O O O O O Hf O O Hf O O O Hf O O Hf O O O O O Dy Dy Dy Dy Dy O Dy Dy O Dy O O O O O O Dy O Dy O O O Dy O O O O Dy", "tags": "101011100100100101101010100100100100001110111010000001001110011101100010112121111111211222211212121111211221211222221111112121111111211112211111111111111111111111111111111111", "positions_angstrom": [[3.449, 1.363, 10.102], [4.858, 1.587, 7.67], [5.122, 7.03, 9.52], [4.294, 5.002, 6.748], [10.284, 2.892, 11.734], [2.522, 1.506, 11.492], [5.92, 9.638, 14.032], [9.667, 4.363, 6.153], [8.791, 8.791, 8.296], [1.311, 2.596, 11.291], [9.619, 6.216, 7.816], [8.195, 3.984, 6.774], [4.87, 6.171, 10.875], [8.882, 0.385, 5.202], [7.023, 5.058, 6.417], [9.488, 3.794, 10.624], [2.601, 3.229, 5.937], [1.746, 0.12, 11.769], [7.268, 2.266, 10.429], [2.325, 1.642, 6.038], [1.778, 8.055, 12.192], [7.65, 1.052, 6.047], [2.094, 4.84, 13.409], [9.894, 7.629, 8.552], [7.407, 10.364, 14.256], [5.708, 5.776, 7.005], [1.197, 8.036, 6.277], [6.133, 8.165, 14.607], [0.794, 8.129, 7.874], [0.125, 5.529, 6.722], [5.941, 8.355, 10.046], [8.999, 10.402, 8.302], [2.305, 1.253, 7.641], [5.001, 3.526, 11.263], [0.942, 1.291, 5.295], [7.701, 0.554, 7.599], [5.988, 5.991, 8.593], [3.509, 1.893, 8.548], [7.577, 7.798, 12.156], [6.412, 5.074, 12.862], [5.761, 4.89, 11.377], [0.524, 9.231, 5.424], [6.647, 8.862, 11.42], [0.834, 4.112, 14.173], [10.186, 3.895, 12.999], [8.339, 3.732, 8.37], [0.961, 9.409, 12.473], [3.242, 3.494, 8.557], [4.696, 9.592, 7.114], [5.389, 7.23, 6.344], [7.774, 2.646, 5.994], [4.857, 0.524, 6.412], [4.173, 8.086, 7.021], [7.224, 4.906, 10.525], [3.883, 7.493, 8.515], [3.593, 0.827, 5.429], [7.995, 3.56, 9.923], [1.214, 2.714, 14.852], [6.452, 4.131, 14.218], [1.544, 5.079, 7.382], [6.196, 0.616, 5.514], [9.442, 1.547, 12.076], [3.546, 1.766, 12.703], [9.89, 7.256, 10.105], [0.556, 6.672, 5.656], [9.475, 0.485, 9.716], [0.338, 5.336, 15.119], [10.387, 0.167, 5.782], [2.803, 8.039, 6.16], [2.924, 4.26, 7.152], [9.066, 0.216, 11.234], [10.269, 0.291, 7.392], [5.344, 2.567, 22.238], [8.819, 0.865, 22.706], [6.398, 4.347, 23.699], [7.88, 2.554, 20.978], [2.124, 6.094, 24.676], [5.371, 6.099, 22.071], [4.95, 0.184, 14.788], [1.77, 6.069, 21.0], [6.813, 9.745, 19.256], [3.821, 0.856, 18.135], [8.346, 0.668, 19.056], [8.755, 7.894, 22.75], [9.809, 0.845, 24.453], [5.624, 3.991, 19.072], [2.892, 9.71, 22.802], [6.397, 0.847, 23.706], [8.595, 2.595, 24.8], [3.453, 7.845, 24.637], [7.286, 6.099, 23.08], [8.192, 8.061, 19.072], [6.838, 9.967, 17.136], [2.124, 9.591, 24.679], [4.356, 7.825, 22.738], [7.287, 2.596, 23.081], [1.833, 2.74, 20.854], [8.593, 6.089, 24.796], [8.17, 4.422, 18.991], [10.585, 4.464, 17.541], [1.009, 0.908, 21.441], [3.912, 9.424, 17.297], [9.81, 4.345, 24.441], [2.504, 2.171, 19.033], [7.068, 2.615, 18.968], [3.449, 0.843, 24.627], [0.372, 2.587, 23.737], [2.886, 10.015, 19.582], [7.287, 9.597, 23.084], [8.79, 4.293, 22.684], [2.918, 6.124, 22.853], [8.592, 9.591, 24.806], [0.371, 6.092, 23.74], [0.371, 9.591, 23.749], [6.396, 7.847, 23.708], [1.084, 4.34, 25.513], [4.324, 4.341, 22.7], [4.469, 0.853, 22.93], [6.655, 1.148, 15.9], [9.365, 4.373, 20.627], [3.31, 8.023, 18.785], [10.303, 9.572, 20.093], [9.809, 7.845, 24.449], [9.318, 7.79, 20.78], [3.451, 4.347, 24.625], [5.479, 8.158, 19.141], [5.622, 0.932, 19.272], [5.312, 9.617, 22.232], [0.768, 4.332, 21.487], [2.3, 6.233, 19.153], [1.45, 6.736, 13.67], [7.773, 9.636, 21.119], [1.083, 0.845, 25.522], [9.446, 0.918, 20.712], [2.226, 7.43, 15.273], [2.679, 1.126, 16.474], [3.233, 4.326, 21.015], [2.123, 2.592, 24.674], [1.082, 7.839, 25.521], [10.334, 2.6, 19.943], [1.702, 9.54, 21.105], [4.001, 6.65, 17.353], [10.249, 6.142, 20.092], [2.889, 2.425, 22.747], [7.917, 6.128, 21.14], [6.662, 6.086, 17.295], [8.954, 6.146, 11.592], [4.799, 4.565, 17.111], [0.966, 2.475, 17.198], [5.693, 7.964, 16.694], [8.897, 8.543, 14.208], [7.499, 10.261, 11.192], [1.913, 9.586, 15.993], [5.766, 1.665, 11.912], [5.52, 9.574, 12.419], [9.796, 9.15, 17.789], [0.778, 7.813, 21.62], [0.632, 9.464, 14.078], [5.043, 2.033, 16.785], [2.771, 3.987, 16.634], [7.646, 2.394, 17.057], [3.265, 7.836, 20.935], [8.782, 5.416, 16.663], [9.977, 6.936, 13.265], [1.695, 5.905, 16.975], [5.019, 4.284, 14.969], [9.181, 7.706, 16.182], [6.433, 2.486, 13.912], [3.524, 2.488, 14.923], [1.395, 8.291, 17.771], [7.75, 4.572, 15.014], [9.887, 9.5, 11.922], [10.682, 0.284, 16.823], [6.502, 6.045, 19.456]]}, "notes_on_the_results": {"known_limit": "Where our DFT code holds a lanthanide's 4f shell in the core, it uses pslibrary's PAW files with an added f projector. That projector was set by agreement with VASP, so a repeat in VASP isn't wholly independent. "}, "run_times": ["melt and quench of 2 cells with the learned potential PET-MAD, 64 runs (174 atoms): 2,479 to 5,408 s each on 4 vCPUs (AMD EPYC, Intel Xeon).", "r²SCAN relaxation in our DFT code, 127 runs (174 atoms): 151 to 1,354 s each on 16 vCPUs (AMD EPYC, Intel Xeon).", "HSE06 single point in our DFT code, 4 runs (174 atoms): 646 to 1,273 s each on 16 vCPUs (AMD EPYC, Intel Xeon)."]}